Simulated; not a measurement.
{"formula": "Mn2Rh9Zn", "space_group": "P4/mmm", "property": "plasma frequency and Fermi velocity", "method": {"name": "r²SCAN", "program": "The DFT code and BoltzTraP2 26.3.1", "known_error": "In our tests on 28 metals, its plasma frequencies missed the measured ones by 13% in the median and were mostly too high, most of all in the magnets Fe and FeSn, at 1.7 and 2.6 times the measured."}, "notes": ["BoltzTraP2 interpolated the bands from 14496 irreducible k-points. The sums over the Fermi surface are at 300 K, without spin–orbit coupling, averaged over magnetic domains. The plasma frequency is Drude's, unscreened. All electrons are taken to have one mean free path λ, which isn't calculated. Correlations that make electrons heavier are left out.", "These are the figures of the magnetic order that is given, and can change much with that order.", "The remaining notes are on the crystal's structure and ground state.", "r²SCAN can give a metal moments that are too large, or that the real one lacks, and can choose the wrong order."], "caution": "The crystal's structure or ground state is in some doubt; see the notes after the results.", "values": {"plasma_frequency_eV": 4.02, "rms_fermi_velocity_1e5_m_per_s": 2.86, "resistivity_times_mean_free_path_1e-16_ohm_m2": 9.71, "lowest_plasma_frequency_eV": 3.93, "highest_plasma_frequency_eV": 4.07, "resistivity_times_mean_free_path_along_best_axis_1e-16_ohm_m2": 9.43, "resistivity_times_mean_free_path_along_worst_axis_1e-16_ohm_m2": 10.3}, "structure": {"cell": {"a": 3.803, "c": 11.355}, "sites": [["Mn", "2g", 0, 0, 0.3321], ["Rh", "1c", 0.5, 0.5, 0], ["Rh", "2e", 0, 0.5, 0.5], ["Rh", "2h", 0.5, 0.5, 0.3339], ["Rh", "4i", 0, 0.5, 0.1675], ["Zn", "1a", 0, 0, 0]], "relaxed_in": "r²SCAN", "starting_structure": "a calculated one from the Alexandria database"}, "ground_state": {"method": "r²SCAN", "program": "dft", "energy_above_hull_meV_per_atom": 48, "magnetic_order": "antiferromagnetic"}, "notes_on_the_results": {"notes": ["The plasma frequency is 4.07 eV in the ab plane and 3.93 along c, with a root mean square of 4.02. On their own k-mesh, these sums have 1.04 states per eV and atom at the Fermi level.", "The resistivity times λ is 9.43 × 10⁻¹⁶ Ω m² in the ab plane and 10.3 along c, with a harmonic mean of 9.71.", "The remaining notes are on the crystal's structure and ground state.", "In its magnetic order, a distortion strains the crystal by up to 0.2%, which is averaged out in the structure that is given."]}, "run_times": {"this_property": ["r²SCAN single point with band energies, 116 runs (24 atoms, 300 k-points, spin-polarised): from 61 s (bands at 160 k-points) to 4.8 min (bands at 227 k-points) on 16 vCPUs, summing to 4.3 h.", "BoltzTraP2, band interpolation and Boltzmann transport, 5 runs (24 atoms): from 9 s (42 bands, 50 irreducible k-points) to 47 s (44 bands, 1,989 irreducible k-points) on 4 vCPUs (AMD EPYC), summing to 91 s.", "BoltzTraP2, band interpolation and Boltzmann transport, 2 runs (24 atoms, 44 bands): 2.4 min (5,229 irreducible k-points) and 20 min (14,496 irreducible k-points) on 32 vCPUs.", "Together these used 81 vCPU-hours."]}}